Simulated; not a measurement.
{"reaction": "Co(acac)2 + H2 → CoH(acac) + Hacac", "what": "Exchange of acac in bis(acetylacetonato)cobalt with H2, in the gas", "ligands": {"acac": "acetylacetonato"}, "about": "Each species is calculated as one uncharged molecule in vacuum, in its lowest form found, whatever its form in a real solid, liquid or vapour. Molecules are chosen to fill series, and some have never been made.", "series": ["Exchange of acac in M(acac)2 with H2, in the gas", "Exchange of X in CoX2 with H2, in the gas", "Exchange of acac in Co(acac)2 with a co-reactant, in the gas"], "method": {"program": "The DFT code, in Gaussian basis sets, with all electrons and scalar relativity (X2C).", "structures": "Shapes, conformers and spins were searched with the learned potential OrbMol-v2. The lowest few of each spin were then relaxed in PBE0-D3(BJ), which also gave the harmonic vibrations. That used x2c-TZVPPall on C and H, and the energies' basis on other atoms.", "energies": "Single points on those structures, each with a search for lower electronic states, in x2c-TZVPPall (quadruple zeta from K on) with added diffuse functions, and with no counterpoise correction. Open shells are unrestricted, and so is a singlet where that lowers it. Each species has the spin that is lowest in ωB97M-V, which is the main method. ωB97M(2) is a double hybrid. Its second-order term can fail badly for a partly filled d shell, above all in the first row.", "thermal_terms": "An ideal gas at 1 bar, of rigid rotors with PBE0-D3(BJ)'s unscaled harmonic vibrations. The entropy of modes under about 100 cm⁻¹ is damped by Grimme's formula. Only one conformer counts, so entropies and free energies of floppy molecules are rough. All the methods share these terms, and the spin–orbit shift.", "charges_and_bond_orders": "Intrinsic charges and spin populations come from the DFT code's own form of intrinsic atomic orbitals, and bond orders are Wiberg–Mayer indices in similar orbitals.", "spin_orbit_coupling": "Only degenerate radicals' first-order lowering is counted, from their PBE0 orbitals, or for a free atom from the DFT code's built-in PBE atom."}, "check_against_measurements": "This reaction counts as unchecked, as the check had too few cases like it. On 30 measured exchange enthalpies (nearly all the mean, per ligand, of replacing all of a centre's halides, methyls or hydrides with HF or water), ωB97M-V is off by a mean of 5 kJ/mol (11%), and passes the marks that were set beforehand.", "check_of_the_search": "Of 139 random reactions that were searched again, with 2.5 times the effort and other random starts, 0 of 263 species and 2 of 32 saddles came out over 4 kJ/mol lower. The largest fall in a barrier was 41 kJ/mol (13%). The reaction enthalpies moved by a mean of 0.1 kJ/mol (0.04%). That leaves out 1 whose repeat hadn't ended.", "products_less_reactants": {"enthalpy_at_298_K_kJ_per_mol": {"ωB97M-V": 178.1, "PBE0-D3(BJ)": 171.3, "r²SCAN-D4": 182.5, "ωB97M(2)": 185.5}, "agreement": "The 4 values agree on its sign. They span 14 kJ/mol, or 8% of ωB97M-V's.", "its_parts_kJ_per_mol": {"ωB97M-V electronic energy": 170.3, "spin–orbit shift": 0.0, "PBE0-D3(BJ) zero-point energy": 14.9, "heating to 298 K": -7.1}, "PBE0-D3(BJ)_entropy_at_298_K_J_per_mol_K": 90, "ωB97M-V_Gibbs_energy_at_1_bar_kJ_per_mol": {"298 K": 151, "500 K": 131, "700 K": 112}, "D3(BJ)_dispersion's_part_of_PBE0's_value_kJ_per_mol": 8.0}, "barrier": {"path": "One step, in the reactant's spin, in which one molecule of the co-reactant binds to the centre, and passes a hydrogen to the leaving ligand's donor atom. No other mechanism was searched, and one may be faster. Oxidative addition followed by reductive elimination, a common path on a centre with d electrons to spare, wasn't searched.", "search": "It's the lowest found in 24 tries with the learned potential OrbMol-v2, refined in PBE0-D3(BJ). It was followed downhill to both sides in PBE0-D3(BJ) too.", "check_against_measurements": "This kind of step is unchecked, as the check had no such case. A check on 9 measured activation energies (of β-hydride elimination from alkyls of B, Al and Ga, and of the decay of SiH4, Si2H6 and GeH4) missed its marks, as only 5 gave a saddle in PBE0. With ωB97M-V added for such saddles, 9 of the same cases give one, and ωB97M-V is off by a mean of 10 kJ/mol (6.3%), and most on Si2H6, whose saddle lies under its products. Its changes between like molecules are 83% off, and too few are clear for a verdict.", "notes": ["In enthalpy the saddle lies below the separate products, so parting those takes more than this barrier."], "from_the_separate_reactants_to_the_saddle_without_tunnelling": {"enthalpy_at_298_K_kJ_per_mol": {"ωB97M-V": 130.7, "PBE0-D3(BJ)": 114.5, "r²SCAN-D4": 114.5, "ωB97M(2)": 132.8}, "agreement": "The 4 values agree on its sign. They span 18 kJ/mol, or 14% of ωB97M-V's.", "its_parts_kJ_per_mol": {"ωB97M-V electronic energy": 128.7, "spin–orbit shift": 0.0, "PBE0-D3(BJ) zero-point energy": 8.2, "heating to 298 K": -6.2}, "PBE0-D3(BJ)_entropy_at_298_K_J_per_mol_K": -92, "ωB97M-V_Gibbs_energy_at_1_bar_kJ_per_mol": {"298 K": 158, "500 K": 179, "700 K": 201}, "D3(BJ)_dispersion's_part_of_PBE0's_value_kJ_per_mol": -3.8}, "saddle_in_PBE0-D3(BJ)": {"imaginary_wavenumber_cm⁻¹": 842, "breaking": [{"bond": "H–H", "length_Å": 0.996, "order": 0.49}, {"bond": "Co–O", "length_Å": 2.981, "order": 0.05}], "forming": [{"bond": "O–H", "length_Å": 1.247, "order": 0.35}, {"bond": "Co–H", "length_Å": 1.672, "order": 0.26}], "moving_hydrogen's_intrinsic_charge_e": 0.21, "centre's_intrinsic_charge_e": 1.3, "atoms_Å": "Co 0.000 0.000 0.000; C -4.103 0.067 0.855; C -2.781 0.432 0.250; O -1.802 -0.285 0.616; C -2.717 1.503 -0.650; C -1.563 1.968 -1.293; C -1.671 3.136 -2.226; O -0.398 1.485 -1.163; H -4.025 0.124 1.942; H -4.333 -0.971 0.605; H -4.911 0.710 0.514; H -3.641 2.019 -0.866; H -1.308 2.838 -3.212; H -1.016 3.935 -1.872; H -2.688 3.511 -2.312; C 2.387 -3.757 2.465; C 1.969 -2.460 1.836; O 1.176 -2.603 0.856; C 2.474 -1.278 2.388; C 2.117 0.061 2.169; C 2.814 1.108 2.992; O 1.248 0.516 1.378; H 2.835 -4.396 1.702; H 1.494 -4.271 2.828; H 3.084 -3.623 3.289; H 3.201 -1.425 3.173; H 3.568 0.694 3.658; H 3.279 1.830 2.318; H 2.070 1.651 3.578; H 0.715 -1.248 -0.852; H 0.936 -1.745 -0.017"}}, "rates": {"method": "Transition-state theory for this one path, with no tunnelling or recrossing, for a free precursor molecule in 100 Pa of the co-reactant. It's capped where the step or its reverse would outrun the collisions of hard spheres 5 Å across. Oxidative addition followed by reductive elimination, a common path on a centre with d electrons to spare, wasn't searched. It's the forward rate alone, in the high-pressure limit, so a small molecule at a reactor's pressure can be far slower, and a surface far faster. The rates aren't checked against measurements, and an error of 10 kJ/mol changes one 8-fold at 300 °C. The methods share their entropies, whose error can be tenfold too, and isn't in the spread.", "200 °C": {"log10_of_the_rate_per_s": {"ωB97M-V": -9.4, "PBE0-D3(BJ)": -7.6, "r²SCAN-D4": -8.6, "ωB97M(2)": -9.6}, "spread_across_methods_in_powers_of_ten": 2.0, "in_ωB97M-V": {"set_by": "the saddle", "ΔH_kJ_per_mol": 128, "log10_of_the_prefactor_of_exp(−ΔH/RT)_per_s": 4.7}}, "300 °C": {"log10_of_the_rate_per_s": {"ωB97M-V": -6.9, "PBE0-D3(BJ)": -5.4, "r²SCAN-D4": -5.4, "ωB97M(2)": -7.1}, "spread_across_methods_in_powers_of_ten": 1.7, "in_ωB97M-V": {"set_by": "the saddle", "ΔH_kJ_per_mol": 127, "log10_of_the_prefactor_of_exp(−ΔH/RT)_per_s": 4.7}}, "400 °C": {"log10_of_the_rate_per_s": {"ωB97M-V": -5.2, "PBE0-D3(BJ)": -3.9, "r²SCAN-D4": -3.9, "ωB97M(2)": -5.3}, "spread_across_methods_in_powers_of_ten": 1.4, "in_ωB97M-V": {"set_by": "the saddle", "ΔH_kJ_per_mol": 126, "log10_of_the_prefactor_of_exp(−ΔH/RT)_per_s": 4.6}}}, "species": [{"species": "Co(acac)2", "name": "bis(acetylacetonato)cobalt", "formula": "C10H14CoO4", "spin": "quartet", "⟨S²⟩_in_ωB97M-V": 3.758, "spins_tried": ["doublet", "quartet"], "electronic_energies_of_other_low_spins_over_this_one_kJ_per_mol": {"doublet": {"ωB97M-V": 42.2, "PBE0-D3(BJ)": 52.7, "r²SCAN-D4": 17.3, "ωB97M(2)": 10.4}}, "starts_relaxed": {"by the learned potential": 66, "by DFT, until clearly higher": 2}, "in_PBE0-D3(BJ)": {"bonds_to_the_centre": [{"ligand": "acac", "count": 2, "binds": "by 2 of its 2 possible donor atoms", "distances_Å": {"Co–O": [1.932, 1.932]}, "sum_of_those_bonds'_orders": 0.61, "ligand's_intrinsic_charge_e": -0.68}], "angles_degrees": {"O–Co–O": [96, 116, 117]}, "centre's_charge_e": {"intrinsic": 1.36, "Bader": 1.41}, "centre's_intrinsic_spin_population": 2.72, "dipole_moment_D": 0.0, "highest_filled_level_eV": -6.49, "orbital_gap_eV": 5.32, "zero_point_energy_kJ_per_mol": 593.3, "entropy_at_298_K_J_per_mol_K": 562, "strongest_harmonic_infrared_bands_[cm⁻¹,km/mol]": [[1448, 461], [1474, 150], [1504, 303], [1573, 862], [1636, 1092]], "atoms_Å": "Co 0.000 0.000 0.000; C -3.688 1.857 0.761; C -2.562 1.208 0.014; O -1.572 0.858 0.723; C -2.676 1.035 -1.371; C -1.719 0.449 -2.207; C -2.001 0.344 -3.675; O -0.600 -0.018 -1.836; H -3.310 2.741 1.278; H -4.049 1.169 1.528; H -4.513 2.141 0.112; H -3.585 1.387 -1.836; H -1.955 -0.706 -3.973; H -1.216 0.867 -4.227; H -2.970 0.756 -3.946; C 1.794 -3.329 1.826; C 1.615 -1.944 1.280; O 0.481 -1.707 0.767; C 2.676 -1.035 1.370; C 2.666 0.288 0.913; C 3.895 1.129 1.089; O 1.691 0.867 0.345; H 1.619 -4.052 1.027; H 1.038 -3.509 2.592; H 2.783 -3.488 2.249; H 3.585 -1.386 1.836; H 4.702 0.593 1.583; H 4.234 1.473 0.109; H 3.638 2.017 1.669"}}, {"species": "H2", "name": "hydrogen", "formula": "H2", "smiles": "[H][H]", "spin": "singlet"}, {"species": "CoH(acac)", "name": "(acetylacetonato)hydridocobalt", "formula": "C5H8CoO2", "spin": "quartet", "⟨S²⟩_in_ωB97M-V": 3.758, "spins_tried": ["doublet", "quartet"], "electronic_energies_of_other_low_spins_over_this_one_kJ_per_mol": {"broken-symmetry doublet (a mixture of spins, with ⟨S²⟩ = 1.06 in ωB97M-V)": {"ωB97M-V": 83.0, "PBE0-D3(BJ)": 86.6, "r²SCAN-D4": 64.9, "ωB97M(2)": 64.6}}, "starts_relaxed": {"by the learned potential": 30, "by DFT, until clearly higher": 2}, "in_PBE0-D3(BJ)": {"bonds_to_the_centre": [{"ligand": "H", "count": 1, "distances_Å": {"Co–H": 1.568}, "bond_order": 0.72, "relaxed_force_constant_N_per_m": 194, "ligand's_intrinsic_charge_e": -0.46}, {"ligand": "acac", "count": 1, "binds": "by 2 of its 2 possible donor atoms", "distances_Å": {"Co–O": [1.92, 1.92]}, "sum_of_those_bonds'_orders": 0.59, "ligand's_intrinsic_charge_e": -0.67}], "angles_degrees": {"H–Co–O": [130], "O–Co–O": [95]}, "centre's_charge_e": {"intrinsic": 1.14, "Bader": 1.11}, "centre's_intrinsic_spin_population": 2.8, "dipole_moment_D": 4.19, "highest_filled_level_eV": -6.98, "orbital_gap_eV": 5.24, "zero_point_energy_kJ_per_mol": 311.7, "entropy_at_298_K_J_per_mol_K": 416, "strongest_harmonic_infrared_bands_[cm⁻¹,km/mol]": [[380, 167], [1441, 272], [1576, 459], [1638, 489], [1828, 274]], "atoms_Å": "Co 0.000 0.000 0.000; H 0.416 0.180 -1.501; C 0.283 -2.884 3.033; C -0.259 -1.750 2.221; O 0.482 -1.360 1.266; C -1.500 -1.197 2.554; C -2.101 -0.113 1.906; C -3.417 0.403 2.401; O -1.614 0.504 0.908; H 1.248 -2.593 3.453; H -0.388 -3.180 3.837; H 0.465 -3.738 2.377; H -2.024 -1.625 3.395; H -3.791 -0.158 3.254; H -3.308 1.454 2.675; H -4.145 0.360 1.588"}}, {"species": "Hacac", "name": "acetylacetone (enol)", "formula": "C5H8O2", "smiles": "CC(=O)/C=C(/C)O", "spin": "singlet"}], "run_times": ["search over shapes, conformers and spins, with the learned potential OrbMol-v2, 4 runs (2 to 29 atoms): 10 to 329 s each on 4 vCPUs (AMD EPYC).", "PBE0-D3(BJ) relaxations and vibrations, in the DFT code (29 atoms): 1,467 s on 16 vCPUs (AMD EPYC).", "single points in four functionals, with PBE0's charges and bond orders, in the DFT code, 3 runs (29 to 31 atoms): 272 to 550 s each on 16 vCPUs (AMD EPYC).", "PBE0-D3(BJ) relaxations and vibrations, in the DFT code, 2 runs (2 to 15 atoms): 3 to 47 s each on 4 vCPUs (AMD EPYC).", "single points in four functionals, with PBE0's charges and bond orders, in the DFT code, 2 runs (2 to 15 atoms): 10 to 66 s each on 4 vCPUs (AMD EPYC).", "PBE0-D3(BJ) relaxations and vibrations, in the DFT code (16 atoms): 564 s on 8 vCPUs (AMD EPYC).", "single points in four functionals, with PBE0's charges and bond orders, in the DFT code, 2 runs (16 atoms): 243 to 330 s each on 8 vCPUs (AMD EPYC).", "search for the saddle point, with the learned potential OrbMol-v2 (31 atoms): 695 s on 4 vCPUs (AMD EPYC).", "PBE0-D3(BJ) saddle search and vibrations, in the DFT code (31 atoms): 1,391 s on 16 vCPUs (AMD EPYC)."]}